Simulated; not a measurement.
{"formula": "K4CuNi3F12", "space_group": "I4/mmm", "property": "Bader charges", "method": {"name": "r²SCAN+U (U = 3 eV on Cu and 2.4 eV on Ni), with Bader's analysis of the density", "program": "our DFT code", "known_error": "In our tests on over 100 crystals, our DFT code's and VASP's mean charges of an element differed by 0.01 e in the median, and by about 0.3 e at most, in perchlorates, where our DFT code's match a calculation with all the electrons."}, "notes": ["A Bader charge is not an oxidation state: in a salt it's usually smaller, and in an alloy it also counts how the atoms share the space.", "Our own script averages the atoms' charges, and gives any maximum of the density on a bond between two like atoms of a non-metal or metalloid to those atoms.", "The remaining notes are on the crystal's structure and ground state.", "In our tests on five chlorides and bromides, the gap in r²SCAN with a U was up to 1.5 eV too narrow. We have tested no fluoride, whose gap may be several eV too narrow.", "r²SCAN+U can choose the wrong magnetic order, or give one to a crystal that really has none.", "Where Cu is beyond divalent, the gap and the moments can be false: r²SCAN with a U gave both to LaCuO₃, whose films are paramagnetic metals (Wang et al., arXiv:2504.07369, 2025).", "With a U, an order of the d orbitals can distort a crystal far more than it really does."], "values": {"mean_charges_e": {"K": 0.9, "Cu": 1.45, "Ni": 1.49, "F": -0.79}, "mean_basin_volumes_Å3": {"K": 17.2, "Cu": 8.5, "Ni": 8.5, "F": 13.0}}, "structure": {"cell": {"a": 7.957, "c": 8.173}, "sites": [["K", "8f", 0.25, 0.25, 0.25], ["Cu", "2a", 0, 0, 0], ["Ni", "2b", 0, 0, 0.5], ["Ni", "4c", 0, 0.5, 0], ["F", "4d", 0, 0.5, 0.25], ["F", "4e", 0, 0, 0.2604], ["F", "8i", 0.2459, 0, 0], ["F", "8j", 0.2472, 0.5, 0]], "relaxed_in": "r²SCAN+U (U = 3 eV on Cu and 2.4 eV on Ni)", "starting_structure": "a calculated one from the Alexandria database"}, "ground_state": {"method": "r²SCAN+U", "program": "our DFT code", "energy_above_hull_meV_per_atom": 8, "magnetic_order": "antiferromagnetic"}, "notes_on_the_results": {"notes": ["The remaining notes are on the crystal's structure and ground state.", "The crystal's relaxation began in space group Im-3m with 20 atoms in the primitive cell, and didn't keep that symmetry."]}, "run_times": {"this_property": ["Our DFT code, r²SCAN+U single point with Bader charges (40 atoms, 5×5×5 k-mesh, spin-polarised): 21 s on 16 vCPUs (AMD EPYC)."]}}